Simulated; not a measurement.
{"formula": "SrCuZnGa2", "space_group": "I-4m2", "property": "electric field gradients and quadrupole couplings", "method": {"name": "r²SCAN", "program": "dft", "known_error": "In our tests on 74 crystals, 83 quadrupole couplings of various elements lay typically 10% from the measured ones, and within 25% four times in five, though small ones can be far off."}, "notes": ["The gradients are for atoms at rest. Vzz is the tensor's principal value of largest size. A coupling is the size of eQVzz/h, for the isotope's tabulated quadrupole moment Q (Stone, IAEA, INDC(NDS)-0833, 2021)."], "caution": "Some of these results are doubtful; see the notes after them.", "values": {"sites": {"Sr": {"Vzz_1e21_V_per_m2": 0.98, "asymmetry": 0.0, "isotope": "87Sr", "quadrupole_coupling_size_MHz": 7.26, "highest_NQR_line_MHz": 1.21}, "Cu": {"Vzz_1e21_V_per_m2": 0.19, "asymmetry": 0.0, "Vzz_axis": "along c", "isotope": "63Cu", "quadrupole_coupling_size_MHz": 1.01, "highest_NQR_line_MHz": 0.505}, "Zn": {"Vzz_1e21_V_per_m2": null}, "Ga": {"Vzz_1e21_V_per_m2": 2.96, "asymmetry": 0.25, "isotope": "69Ga", "quadrupole_coupling_size_MHz": 12.3, "highest_NQR_line_MHz": 6.19}}}, "structure": {"cell": {"a": 4.346, "c": 10.342}, "sites": [["Sr", "2a", 0, 0, 0], ["Cu", "2c", 0, 0.5, 0.25], ["Zn", "2d", 0, 0.5, 0.75], ["Ga", "4e", 0, 0, 0.3727]], "relaxed_in": "r²SCAN", "starting_structure": "a calculated one from the Alexandria database"}, "ground_state": {"method": "r²SCAN", "program": "dft", "energy_above_hull_meV_per_atom": 48, "magnetic_order": "none"}, "notes_on_the_results": {"notes": ["In 10²¹ V/m², Vzz comes out as −0.26 (asymmetry 0.00) at Zn. That isn't given as a value, since it changes much with the k-points.", "By Löwdin's projections, Cu's d orbitals hold 9.72 electrons, and dxy + dx²−y² − (dxz + dyz)/2 − dz² is 0.00, with z along the axis of Vzz. These counts move charge from anions to cations, so they compare only between sites with like neighbours, and to about 0.03 electron. A positive imbalance makes Vzz more positive, but uneven p orbitals, which aren't counted, often outweigh it.", "At Sr and Ga, a coarser mesh of k-points may change the gradient by up to a quarter, or by 0.04 × 10²¹ V/m² where it is small."]}, "run_times": {"this_property": ["r²SCAN single point with electric field gradients, 2 runs (5 atoms): 27 s (1,944 k-points) and 51 s (4,000 k-points) on 4 vCPUs (AMD EPYC).", "r²SCAN single point (5 atoms, 864 k-points): 14 s on 4 vCPUs (AMD EPYC).", "Together these used 6.1 vCPU-minutes."]}}